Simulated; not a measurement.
{"formula": "LaTe", "space_group": "Fm-3m", "property": "relaxed structure and ground state", "method": {"name": "r²SCANh", "program": "dft", "in_general": "The crystal is relaxed with density functional theory in a plane-wave PAW code, using r²SCANh, a hybrid of r²SCAN with a tenth of exact exchange, with spin. DFT starts from a learned potential's guess (PET-MAD or PET-OMat) where that lies near the starting structure, and from the starting structure too where the guess goes far. A few collinear magnetic orders are tried wherever a moment survives, and the relaxation keeps the starting symmetry unless such an order lowers it. All this is at 0 K, for perfectly ordered crystals, without zero-point energy, spin–orbit coupling, a Hubbard U or long-range dispersion forces. Here r²SCAN relaxes each crystal first and searches its magnetic orders. r²SCANh then relaxes it again on a coarser k-mesh, and its energy is corrected to the usual mesh by the change that r²SCAN shows between the two. That leaves an error of about 2 meV per atom in an insulator, and up to 20 in a metal. Where both functionals give a crystal no moments and a gap of over 0.15 eV, and r²SCAN shows that the coarser mesh displaces its structure, that is corrected in the same way."}, "notes": ["r²SCANh began from r²SCAN's result, and ran on a coarser k-mesh. Its energy is corrected to the usual mesh by the change that r²SCAN shows between the two, which in a metal leaves it uncertain by 5 to 20 meV per atom."], "structure": {"cell": {"a": 6.482}, "sites": [["La", "4a", 0, 0, 0], ["Te", "4b", 0.5, 0.5, 0.5]], "relaxed_in": "r²SCANh", "starting_structure": "a measured one from the Crystallography Open Database", "before_relaxation": {"space_group": "Fm-3m", "cell": {"a": 6.436}, "sites": [["La", "4a", 0, 0, 0], ["Te", "4b", 0.5, 0.5, 0.5]]}}, "values": {"volume_Å3_per_atom": 34.04, "density_g_per_cm3": 6.5, "formation_energy_eV_per_atom": -1.889, "band_gap_eV": 0.0, "magnetic_order": "none"}, "measured": ["Measured at an unlisted temperature: a = 6.436 Å (Ramsey et al., Inorganic Chemistry 4, 1154, 1965; COD 4344351). The relaxed volume is 2.2% larger."], "notes_on_the_results": {"notes": ["Relaxed LaTe: space group Fm-3m, 2 atoms in the primitive cell, 34.04 Å³ per atom, 6.50 g/cm³", "Neighbours: La has 6 Te at 3.24 Å [LaTe₆ octahedron]. Te has 6 La at 3.24 Å.", "Formation energy: −1.889 eV per atom, from double hcp La (space group P6_3/mmc) and trigonal Te (space group P3_121).", "Magnetism: no moments. No lower state with moments came from a search in r²SCAN. r²SCANh wasn't started with opposed spins, with which it often opens a gap in a salt whose d levels are partly filled. So such a state may lie lower.", "r²SCAN had relaxed the crystal to 34.24 Å³ per atom.", "Band gap (r²SCANh): none, so it is a metal."]}, "run_times": {"this_calculation": ["r²SCAN single point, 10 runs: from 4 s (2 atoms, 5×5×5 k-mesh, spin-polarised) to 8 s (4 atoms, 512 k-points, spin-polarised, light settings) on 4 vCPUs, summing to 49 s.", "r²SCAN relaxation, 3 runs (2 atoms, 4 steps): from 8 s (11×11×11 k-mesh, spin-polarised) to 9 s (15×15×15 k-mesh) on 4 vCPUs (Intel Xeon), summing to 25 s.", "r²SCAN+U single point, 9 runs: from 4 s (2 atoms, 5×5×5 k-mesh, spin-polarised) to 12 s (4 atoms, 512 k-points, spin-polarised, light settings) on 4 vCPUs (Intel Xeon), summing to 65 s.", "r²SCANh relaxation (2 atoms, 9×9×9 k-mesh, 4 steps): 75 s on 16 vCPUs (AMD EPYC).", "Together these used 29 vCPU-minutes."]}}